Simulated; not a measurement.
{"formula": "Ba2YbTaO6", "space_group": "Fm-3m", "property": "the electronic and static permittivities, Born charges and optical vibrations at Γ", "method": {"name": "the dielectric response, starting from the crystal as relaxed in r²SCAN+D4", "program": "our DFT code", "in_general": "Perturbation theory gives the electronic permittivity and, except in most magnets, the Born charges. Where it can't take the ground state's functional, another stands in. Harmonic vibrations give the ions' part. Against measurements, r²SCAN's electronic permittivity was typically 5% off (HSE06's 2%), at worst 31% high or 66% low, and the top frequency 3%. Across 120 crystals, r²SCAN's static permittivity was typically 4% off below 20, and 21% above. Our DFT code gives the electrons' response and force constants. A repeat uses VASP. Our own scripts take slopes where runs give only forces or Berry phases, impose symmetry and sum rules, find the modes, and apply Gonze and Lee's formulas."}, "structure": {"cell": {"a": 8.384}, "sites": [["Ba", "8c", 0.25, 0.25, 0.25], ["Yb", "4a", 0, 0, 0], ["Ta", "4b", 0.5, 0.5, 0.5], ["O", "24e", 0.2624, 0, 0]], "relaxed_in": "r²SCAN+D4", "starting_structure": "a measured one from the Crystallography Open Database"}, "values": {"electronic_permittivity": null, "static_permittivity": null, "refractive_index": null, "birefringence": null, "lowest_optical_vibration_at_Γ_in_cm⁻¹": null, "highest_vibration_at_Γ_without_the_longitudinal_shift_in_cm⁻¹": null, "highest_vibration_at_Γ_with_the_longitudinal_shift_in_cm⁻¹": null}, "notes_on_the_results": {"notes": ["Permittivity: no result. This run in r²SCAN+D4, on its own k-mesh, didn't regain the gap that the ground state's run has."]}, "run_times": {"this_calculation": ["Our DFT code, r²SCAN+D4 finite-difference Γ-point phonons with their ground state, stopped by an error (10 atoms, 196 k-points, spin-polarised): 15 s on 16 vCPUs (AMD EPYC)."]}}